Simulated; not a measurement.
{"formula": "La2Ti2O7", "space_group": "P2_1", "property": "effective masses", "method": {"name": "r²SCAN without spin–orbit coupling or phonons, as the bare bands' conductivity masses, averaged over each edge's carriers at 300 K", "program": "The DFT code and BoltzTraP2 26.3.1"}, "notes": ["A carrier's mass is the harmonic mean over directions.", "The distance to the next band is the least at one k-point, among the states within 0.1 eV of the edge.", "Coordinates of k are in the reciprocal axes of the conventional cell.", "The remaining notes are on the crystal's structure and ground state.", "In a wide-gap oxide of Ti, V, Nb, Ta, Mo or W, the gap in r²SCAN is typically 0 to 15% below the measured edge of absorption, by our tests."], "caution": "Some of these results are doubtful; see the notes after them.", "structure": {"cell": {"a": 7.784, "b": 5.563, "c": 13.08, "beta": 98.58}, "sites": [["La", "2a", 0.1475, 0, 0.0819], ["La", "2a", 0.2267, 0.5901, 0.4026], ["La", "2a", 0.2792, 0.0959, 0.6148], ["La", "2a", 0.3504, 0.5433, 0.8892], ["Ti", "2a", 0.0319, 0.5842, 0.6193], ["Ti", "2a", 0.0774, 0.0534, 0.8225], ["Ti", "2a", 0.417, 0.5491, 0.1741], ["Ti", "2a", 0.4725, 0.0855, 0.379], ["O", "2a", 0.0333, 0.3305, 0.5177], ["O", "2a", 0.0297, 0.8954, 0.686], ["O", "2a", 0.0864, 0.7928, 0.9076], ["O", "2a", 0.1033, 0.3856, 0.7265], ["O", "2a", 0.1217, 0.2734, 0.9303], ["O", "2a", 0.1741, 0.6318, 0.1952], ["O", "2a", 0.2233, 0.0504, 0.3925], ["O", "2a", 0.2733, 0.6607, 0.5932], ["O", "2a", 0.3273, 0.0209, 0.8083], ["O", "2a", 0.3835, 0.278, 0.1028], ["O", "2a", 0.4033, 0.7633, 0.0611], ["O", "2a", 0.4381, 0.3998, 0.3154], ["O", "2a", 0.4761, 0.3298, 0.5197], ["O", "2a", 0.4897, 0.8915, 0.2705]], "relaxed_in": "r²SCAN", "starting_structure": "a measured one from the Crystallography Open Database"}, "values": {"electron_mass_mₑ": 2.1, "electron_masses_by_direction_mₑ": {"along a": 0.99, "along b": 3.0, "normal to the ab plane": 12}, "electron_density_of_states_mass_mₑ": 2.1, "effective_density_of_conduction_states_at_300_K_per_cm3": 7.8e+19, "conduction_bottom_at": "Γ", "distance_to_the_next_conduction_band_eV": 0.07, "hole_mass_mₑ": 6.5, "hole_masses_by_direction_mₑ": {"along a": 5.1, "along b": 6.8, "normal to the ab plane": 8.2}, "hole_density_of_states_mass_mₑ": 6.6, "effective_density_of_valence_states_at_300_K_per_cm3": 4.2e+20, "valence_top_at": "near k = (0, 0.18, 0)", "distance_to_the_next_valence_band_eV": 0.0}, "ground_state": {"method": "r²SCAN", "program": "dft", "energy_above_hull_meV_per_atom": 0, "magnetic_order": "none"}, "notes_on_the_results": {"on_the_method": {"known_error": "We have no test on bands as narrow as its holes', whose masses depend strongly on the functional, and whose real carriers often hop as small polarons, while in our tests the electrons' masses of 12 semiconductors were 8% off HSE06's."}}, "run_times": {"this_property": ["r²SCAN single point with band energies, 6 runs (44 atoms, 18 k-points): from 16 s (bands at 1 k-point) to 5.4 min (bands at 320 k-points) on 16 vCPUs (AMD EPYC), summing to 16 min.", "BoltzTraP2, band interpolation and Boltzmann transport (44 atoms, 14 bands, 300 irreducible k-points): 5 s on 4 vCPUs (Intel Xeon).", "Together these used 4.3 vCPU-hours."]}}